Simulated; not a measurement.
{"subject": "Segregation of Mn in place of Al to the coincidence interface of Al-terminated θ-CuAl2(001) with two sheets of graphene", "series": ["Guests in place of Al at the coincidence interface of Al-terminated θ-CuAl2(001) with two sheets of graphene, in which the guest changes", "Mn in place of Al at the interfaces of CuAl2 (θ phase), in which the other material or the faces that meet changes"], "method": "Plane-wave PAW r²SCAN+rVV10, at a cutoff of 480 eV, with no spin–orbit coupling, zero-point energy or entropy. The periodic cell has 170 sites and one guest for every 1.08 nm² of the interface, 8.5 Å from its images. Its size is fixed, and its second interface, whose atoms are held, is 13.3 Å away across the CuAl2. The learned potential PET-OMAT proposed forms at the interface from 92 starts. r²SCAN+rVV10 relaxed 17 of those forms, mostly the likeliest to be lowest. The perfect crystal, in a cell of 96 sites, was searched likewise. Throughout, the perfect crystal included, the guest replaces one Al atom. It may prefer another sort of site, which isn't compared here. A guest beside a vacancy wasn't tried, and a large one may lie lower there. Nor was it tried on the sites of the C or inside that, where it may lie lower. Relaxations ran to 0.015 eV/Å, looser than the program's default, on 5 k-points with a Gaussian smearing of 0.25 eV. Each energy is a single point on 27 k-points, at a smearing of 0.15 eV, with a search for lower electronic states, extrapolated to no smearing. In those the program solves a few k-points and interpolates to the rest, which isn't its default, and the search's trials take a coarser mesh. The other cells' meshes are about as dense. The other methods are such single points on r²SCAN+rVV10's lowest structures, scaled to their own volume of CuAl2: rev-vdW-DF2 (390 eV, lengths × 1.0121) and RPBE+D4 (390 eV, lengths × 0.9952). Neighbours are an element's atoms up to 1.25 times as far as its nearest. A Bader charge is left out where the program warned that the basins are ill-defined. A segregation energy is a form's energy less that of the guest's lowest form in the perfect crystal, so a negative one means that the interface binds it. Whether the guest would dissolve or precipitate isn't tested.", "known_errors": "In our tests on 6 cases at interfaces, twice the area moved the lowest segregation energy by 0.04 eV on average (8% of the mean size, and at most 0.11 eV), and the change in the work of separation by 0.07 eV on average (8% of the mean size, and at most 0.18 eV). Harder searches on other potentials found a form over 0.05 eV lower, in the bulk or at the interface, in none of 20 random cases, and on the faces in 4 of 20. None of those tests had a compound wire or SiO2. ", "lab_check": "Too few measurements could be compared to pass or fail our segregation energies at interfaces. Against the only one, a loosely measured enthalpy at Al's interface with Al₂O₃, r²SCAN bound the guest too weakly, by 57% of the measured size.", "clean_interface": {"method": "r²SCAN+rVV10", "surface_cells_of_wire_and_partner": [3, 20], "angle_between_their_shortest_lattice_vectors_deg": 15.0, "wire_strain_percent": 0, "partner_principal_strains_percent": [3.5, -0.4], "wire_thickness_A": 13.3, "partner_thickness_A": 6.5, "wire_atoms_in_a_full_layer": 18, "wire_atoms_added_at_the_interface": 0, "wires_outer_layers": [{"atoms": 12, "spacing_from_the_partners_first_layer_A": 3.49}, {"atoms": 6, "spacing_from_the_partners_first_layer_A": 4.45}], "pairs_across_the_interface": {"Al-C": {"shortest_A": 3.5}, "Cu-C": {"shortest_A": 4.48}}, "work_of_separation_J_m2": 0.35, "work_of_parting_one_layer_within_the_wire_J_m2": 2.4, "found_by": "learned potentials' searches over translations and the number of the wire's formula units, with the lowest forms relaxed in r²SCAN+rVV10. The orientation and termination were chosen, and the interface was kept sharp."}, "doubts": ["Some of these results are doubtful; see the notes after them."], "in_the_perfect_crystal": [{"form": "in place of Al", "r²SCAN+rVV10": {"site_without_the_guest": {"neighbours": "4 Cu at a mean 2.55 Å and 11 Al at a mean 3.04 Å", "Voronoi_volume_A3": 15.5}, "guest_to_neighbours_A": {"Cu": [2.61, 2.61, 2.62, 2.62], "Al": [2.66, 2.82, 2.82, 3.0, 3.0, 3.0, 3.0, 3.14, 3.15, 3.21, 3.21]}, "guest_Voronoi_volume_A3": 15.5, "largest_move_of_the_host_A": 0.06, "guest_Bader_charge_e": 0.3, "guest_Hirshfeld_moment_muB": 3.75}, "rev-vdW-DF2": {"guest_Hirshfeld_moment_muB": 3.39}, "RPBE+D4": {"guest_Hirshfeld_moment_muB": 3.3}}], "at_the_interface": [{"form": "in place of Al, 4.0 Å from the plane", "such_places_per_nm2": 1.86, "r²SCAN+rVV10": {"site_without_the_guest": {"neighbours": "4 Cu at a mean 2.57 Å and 11 Al at a mean 3.00 Å", "Voronoi_volume_A3": 15.1}, "guest_to_neighbours_A": {"Cu": [2.58, 2.59, 2.64, 2.65], "Al": [2.66, 2.73, 2.77, 2.89, 2.93, 2.97, 2.99, 3.14, 3.16, 3.17, 3.18]}, "guest_Voronoi_volume_A3": 15.0, "largest_move_of_the_host_A": 0.08, "guest_Hirshfeld_moment_muB": 3.74, "segregation_energy_eV": 0.04}, "rev-vdW-DF2": {"guest_Hirshfeld_moment_muB": 3.38}, "RPBE+D4": {"guest_Hirshfeld_moment_muB": 3.3}}, {"form": "in place of Al, 4.0 Å from the plane", "such_places_per_nm2": 0.93, "r²SCAN+rVV10": {"site_without_the_guest": {"neighbours": "4 Cu at a mean 2.57 Å and 11 Al at a mean 3.00 Å", "Voronoi_volume_A3": 15.1}, "guest_to_neighbours_A": {"Cu": [2.58, 2.59, 2.65, 2.65], "Al": [2.65, 2.72, 2.76, 2.91, 2.93, 2.96, 2.96, 3.15, 3.16, 3.17, 3.17]}, "guest_Voronoi_volume_A3": 15.0, "largest_move_of_the_host_A": 0.09, "guest_Hirshfeld_moment_muB": 3.73, "segregation_energy_eV": 0.04}}, {"form": "in place of Al, 4.0 Å from the plane", "such_places_per_nm2": 1.86, "r²SCAN+rVV10": {"site_without_the_guest": {"neighbours": "4 Cu at a mean 2.57 Å and 11 Al at a mean 3.00 Å", "Voronoi_volume_A3": 15.1}, "guest_to_neighbours_A": {"Cu": [2.59, 2.59, 2.64, 2.66], "Al": [2.66, 2.73, 2.77, 2.9, 2.92, 2.99, 2.99, 3.15, 3.16, 3.16, 3.17]}, "guest_Voronoi_volume_A3": 15.0, "largest_move_of_the_host_A": 0.08, "guest_Hirshfeld_moment_muB": 3.75, "segregation_energy_eV": 0.05}}, {"form": "in place of Al, 4.0 Å from the plane", "such_places_per_nm2": 1.86, "r²SCAN+rVV10": {"site_without_the_guest": {"neighbours": "4 Cu at a mean 2.57 Å and 11 Al at a mean 3.00 Å", "Voronoi_volume_A3": 15.1}, "guest_to_neighbours_A": {"Cu": [2.58, 2.58, 2.65, 2.65], "Al": [2.64, 2.72, 2.76, 2.91, 2.92, 2.96, 2.96, 3.16, 3.17, 3.19, 3.19]}, "guest_Voronoi_volume_A3": 14.9, "largest_move_of_the_host_A": 0.12, "guest_Hirshfeld_moment_muB": 3.72, "segregation_energy_eV": 0.05}}, {"form": "in place of Al, 4.0 Å from the plane", "such_places_per_nm2": 1.86, "r²SCAN+rVV10": {"site_without_the_guest": {"neighbours": "4 Cu at a mean 2.57 Å and 11 Al at a mean 3.00 Å", "Voronoi_volume_A3": 15.1}, "guest_to_neighbours_A": {"Cu": [2.58, 2.58, 2.64, 2.65], "Al": [2.64, 2.72, 2.76, 2.92, 2.93, 2.95, 2.95, 3.16, 3.16, 3.19, 3.19]}, "guest_Voronoi_volume_A3": 14.9, "largest_move_of_the_host_A": 0.13, "guest_Hirshfeld_moment_muB": 3.72, "segregation_energy_eV": 0.05}}, {"form": "in place of Al, 4.0 Å from the plane (the tightest site)", "such_places_per_nm2": 1.86, "r²SCAN+rVV10": {"site_without_the_guest": {"neighbours": "4 Cu at a mean 2.57 Å and 11 Al at a mean 3.00 Å", "Voronoi_volume_A3": 15.1}, "guest_to_neighbours_A": {"Cu": [2.58, 2.58, 2.64, 2.65], "Al": [2.65, 2.72, 2.76, 2.91, 2.92, 2.98, 2.98, 3.16, 3.17, 3.18, 3.18]}, "guest_Voronoi_volume_A3": 15.0, "largest_move_of_the_host_A": 0.12, "guest_Hirshfeld_moment_muB": 3.73, "segregation_energy_eV": 0.06}}, {"form": "in place of Al, 4.0 Å from the plane", "such_places_per_nm2": 0.93, "r²SCAN+rVV10": {"site_without_the_guest": {"neighbours": "4 Cu at a mean 2.56 Å and 11 Al at a mean 3.00 Å", "Voronoi_volume_A3": 15.1}, "guest_to_neighbours_A": {"Cu": [2.58, 2.59, 2.64, 2.65], "Al": [2.65, 2.73, 2.77, 2.91, 2.91, 2.98, 2.98, 3.15, 3.16, 3.17, 3.18]}, "guest_Voronoi_volume_A3": 15.0, "largest_move_of_the_host_A": 0.08, "guest_Hirshfeld_moment_muB": 3.74, "segregation_energy_eV": 0.06}}, {"form": "in place of Al, 1.7 Å from the plane (the roomiest site)", "such_places_per_nm2": 1.86, "r²SCAN+rVV10": {"site_without_the_guest": {"neighbours": "2 Cu at a mean 2.46 Å and 8 Al at a mean 3.01 Å", "Voronoi_volume_A3": 20.4}, "guest_to_neighbours_A": {"Cu": [2.53, 2.54], "Al": [2.64, 2.79, 2.99, 3.01, 3.09, 3.13, 3.15, 3.2], "C": [3.38, 3.57, 3.58, 3.88, 3.93, 3.96, 4.12, 4.18, 4.2]}, "guest_Voronoi_volume_A3": 20.4, "largest_move_of_the_host_A": 0.25, "guest_Hirshfeld_moment_muB": 4.19, "segregation_energy_eV": 0.14}}], "lowest_form": {"segregation_energy_eV": {"r²SCAN+rVV10": 0.04, "rev-vdW-DF2": -0.01, "RPBE+D4": 0.03}, "agreement": "In r²SCAN+rVV10, rev-vdW-DF2 and RPBE+D4 the value is within 0.05 eV of zero."}, "cohesion": {"method": "The cell is parted between its two materials by 13 Å of vacuum, with a dipole correction, and relaxed. The change in the work of separation is the guest's energy on the faces less that in its lowest form at the interface (Rice and Wang's measure), so a positive one strengthens it and a negative one embrittles it. This is ideal brittle parting, with no plasticity, and it matters only as far as the guest gathers there. r²SCAN+rVV10 relaxed 4 of the potential's forms on the faces. The two materials stay joined at the cell's second interface.", "lab_check": "This sort missed its lab check, of the sign of a guest's effect on adhesion. With the guest in the lowest form that counted on either face, r²SCAN (in some cases r²SCAN+rVV10) had the right sign in 12 of 13 cases where it lowers a measured adhesion, and in 6 of 11 where it raises one (3 of 11 before we found values on oxides' faces unsound, and stopped counting them). With the guest kept on the wire's face those were 9 of 13 and 9 of 11. Most of the measurements are loose, and a bare face can be far more reactive than a real one.", "doubts": ["Some of these results are doubtful; see the notes after them."], "with_the_guest_on_the_face_of_the_wire": {"form": "in place of Al, 2.3 Å beneath the outermost plane of the face of CuAl2", "r²SCAN+rVV10": {"site_without_the_guest": {"neighbours": "4 Cu at a mean 2.57 Å and 11 Al at a mean 3.00 Å", "Voronoi_volume_A3": 15.1}, "guest_to_neighbours_A": {"Cu": [2.59, 2.59, 2.65, 2.65], "Al": [2.66, 2.72, 2.76, 2.92, 2.92, 2.96, 2.98, 3.15, 3.16, 3.18, 3.18]}, "guest_Voronoi_volume_A3": 15.0, "largest_move_of_the_host_A": 0.09, "guest_Hirshfeld_moment_muB": 3.73, "change_in_work_function_eV": 0.06, "segregation_energy_eV": 0.0}, "rev-vdW-DF2": {"guest_Hirshfeld_moment_muB": 3.36}, "RPBE+D4": {"guest_Hirshfeld_moment_muB": 3.28}, "change_in_work_of_separation_eV_per_guest": {"r²SCAN+rVV10": -0.04, "rev-vdW-DF2": -0.04, "RPBE+D4": -0.06}, "at_this_coverage": {"r²SCAN+rVV10": {"J_m2": -0.01, "percent_of_the_clean_work": -1.7}}, "agreement": "In RPBE+D4 it lowers the work of this parting, which may not be the easiest. In r²SCAN+rVV10 and rev-vdW-DF2 the value is within 0.05 eV of zero. They span 0.02 eV, or 33% of the largest."}, "with_the_guest_on_the_face_of_the_other_material": "No form there counted, so there's no value, though that parting may be the easier one.", "notes_on_the_results": {"doubts": ["In RPBE+D4, on the faces, the program questioned a state or an energy (dispersion_reference_change)."]}}, "structure": {"about": "The lowest form at the interface, relaxed in r²SCAN+rVV10, in Å, from the guest outwards. The interface is normal to z.", "cell": [[5.99, 5.99, 0.0], [-11.981, 5.99, 0.0], [-0.42, -0.42, 19.72]], "atoms": "Mn 0.00 0.00 0.00; Cu -2.11 0.96 -1.14; Cu 0.97 -2.11 -1.16; Cu 0.97 -2.08 1.30; Cu -2.08 0.96 1.34; Al 1.88 1.88 0.02; Al -1.13 -1.15 2.21; Al -1.07 -1.08 -2.32; Al 0.06 1.83 2.24; Al 1.88 0.01 2.25; Al -0.05 1.86 -2.31; Al 1.87 -0.04 -2.33; Al -1.09 2.95 0.04; Al 2.97 -1.09 0.01; Al -1.09 -2.98 0.00; Al -2.99 -1.09 0.03; Cu 0.95 3.94 -1.13; Cu -2.09 0.91 -3.54; Cu 3.95 0.95 -1.15; Cu 0.93 -2.07 -3.56; Cu 3.96 0.95 1.29; Cu 0.95 3.96 1.33; Al 1.90 -4.13 -0.01; Al -4.13 1.90 0.01; Al 0.07 -4.16 2.25; Al -4.10 -0.04 -2.35; Al -0.03 -4.10 -2.37; Al -0.04 -0.04 -4.74; Al -4.19 0.09 2.26; Al -2.97 -3.00 2.28; Al 3.03 -3.00 2.26; Al 2.98 2.98 -2.35; Al -3.01 3.03 2.28; Al -3.03 2.96 -2.37; Al 2.97 -3.04 -2.38; Cu 0.91 3.89 -3.53; Cu 3.91 0.93 -3.54; Al 1.86 1.85 -4.72; Al 4.85 -1.14 2.24; Al -1.15 4.85 2.26; Al -1.09 4.88 -2.36; Al 4.89 -1.09 -2.37; Al -1.14 2.94 -4.71; Al 2.97 -1.11 -4.73; Al -2.99 4.86 -0.02; Al -1.12 -3.01 -4.73; Al 4.87 -3.00 -0.02; Al -3.04 -1.14 -4.72; C 0.10 -0.52 5.77; C -0.30 0.88 5.78; Al 5.99 -0.01 0.00; Al -6.00 -0.01 0.01; C 1.50 -0.92 5.77; C -0.90 -1.52 5.77; C 0.70 1.88 5.78; C -1.69 1.28 5.78; C 2.50 0.08 5.78; C -2.29 -1.12 5.78; C 2.10 1.48 5.78; Cu -2.11 0.90 -5.94; Cu 0.93 -2.06 -5.95; C -2.69 0.28 5.78; C -0.49 -2.91 5.77; C 1.90 -2.31 5.78; Al -4.14 1.87 -4.73; Al 1.88 -4.12 -4.75; C 0.30 3.27 5.78; C -2.09 2.67 5.78; C 0.90 -3.32 5.78; Al -6.04 1.92 2.29; Al -6.02 1.89 -2.38; C -1.09 3.68 5.78; C -3.30 -2.12 5.78; C 3.89 -0.32 5.78; C 3.10 2.48 5.77; C -4.09 0.68 5.78; C -1.50 -3.92 5.77; Cu 0.90 3.88 -5.93; Cu 3.92 0.93 -5.94; C 3.29 -2.72 5.78; Al -1.14 -1.15 -7.07; Al -0.08 1.82 -7.06; Cu 6.92 -2.05 -1.17; Al 1.89 -0.01 -7.07; Cu -5.06 3.93 -3.56; Cu 6.92 -2.05 1.27; C 4.30 -1.71 5.79; C -3.49 3.08 5.77; Al -3.01 4.86 -4.74; Al 4.87 -3.01 -4.74; C 1.30 -4.71 5.79; C -4.49 2.07 5.78; C 4.90 0.68 5.78; Al 5.97 -0.02 -4.73; C -4.69 -1.71 5.78; Al -6.02 -0.05 -4.74; C -5.09 -0.32 5.78; C 3.70 -4.11 5.78; Al -0.01 -4.10 -7.07; C 2.70 -5.11 5.78; Cu -8.04 0.92 -1.17; Cu -8.04 0.93 1.27; Al -4.17 -0.08 -7.06; Al 2.93 2.96 -7.07; Al 7.89 -0.02 2.26; Al -3.03 2.93 -7.07; Al 7.89 -0.03 -2.38; Al 2.99 -3.00 -7.07; C -3.89 4.47 5.77; C 5.69 -2.12 5.78; C -2.89 5.47 5.78; C 6.29 0.28 5.79; C -5.89 2.48 5.77; Cu 0.95 -2.03 -8.32; Cu -2.16 0.84 -8.31; Al -1.15 4.86 -7.07; Al 4.89 -1.10 -7.08; C -6.48 0.08 5.77; Cu -8.05 0.93 -3.56; C 6.69 -1.11 5.78; C -6.89 1.48 5.77; C -0.34 0.85 9.08; C 1.05 0.45 9.08; Cu 0.84 3.83 -8.31; C -1.34 -0.15 9.11; Cu 3.95 0.96 -8.32; C 1.46 -0.94 9.10; C -0.95 -1.54 9.10; Cu 6.92 -2.06 -5.95; C 0.45 -1.94 9.15; C -0.75 2.24 9.11; C 2.05 1.46 9.10; Al -6.00 1.89 -7.07; C -7.49 -0.92 5.77; C -2.74 0.25 9.16; C 2.85 -1.35 9.10; C -1.95 -2.54 9.08; C 1.66 2.85 9.12; C -2.14 2.65 9.09; C 0.25 3.25 9.16; C 0.86 -3.34 9.13; C -3.14 1.66 9.12; C 3.45 1.06 9.16; C -3.75 -0.75 9.11; C -3.34 -2.14 9.09; C 3.85 -0.35 9.15; C 3.25 -2.74 9.08; C -1.54 -3.93 9.10; Cu -8.05 0.93 -5.95; C -0.15 -4.34 9.09; C 2.25 -3.74 9.09; C -2.54 4.05 9.08; C -4.54 2.05 9.10; C -5.14 -0.34 9.08; Cu -5.03 3.95 -8.32; C 5.25 -0.74 9.11; Al 7.88 -0.01 -7.07; C 4.64 -3.14 9.10; C -5.54 1.05 9.08; C 2.65 -5.13 9.13; C -3.93 4.45 9.10; C 5.64 -2.14 9.15; C -4.94 3.45 9.16; C 6.25 0.25 9.08; C -6.14 -1.34 9.11; C -6.93 1.46 9.10; Cu -8.02 0.95 -8.32; C -7.53 -0.95 9.10; C 7.64 -0.15 9.09; C -7.93 0.45 9.15"}, "notes_on_the_results": {"doubts": ["In RPBE+D4, at the interface, the program questioned a state or an energy (dispersion_reference_change)."]}, "run_times": ["r²SCAN+rVV10 stresses of the perfect crystal, for its lattice, in the DFT code (6 atoms): 122 s on 16 vCPUs (AMD EPYC).", "relaxations with the learned potential PET-OMAT, which propose the guest's sites, 3 runs (96 to 170 atoms): 26 to 324 s each on 16 vCPUs (AMD EPYC, Intel Xeon).", "r²SCAN+rVV10 relaxation, 24 runs (96 to 170 atoms): 209 to 5,815 s each on 8 vCPUs (AMD EPYC, AMD EPYC 9755, Intel Xeon, Intel Xeon 6975P-C, Intel Xeon Platinum 8488C).", "r²SCAN+rVV10 single point, with a search for lower electronic states, in the DFT code (96 atoms): 738 s on 8 vCPUs (Intel Xeon).", "r²SCAN+rVV10 single point, with a search for lower electronic states, in the DFT code, 3 runs (96 to 170 atoms): 449 to 1,009 s each on 16 vCPUs (AMD EPYC 9755, Intel Xeon, Intel Xeon 6975P-C).", "rev-vdW-DF2 stresses of the perfect crystal, for its lattice, in the DFT code (6 atoms): 88 s on 16 vCPUs (AMD EPYC).", "rev-vdW-DF2 single point, with a search for lower electronic states, in the DFT code, 2 runs (96 to 170 atoms): 128 to 370 s each on 16 vCPUs (Intel Xeon, Intel Xeon 6975P-C).", "rev-vdW-DF2 single point, with a search for lower electronic states, in the DFT code (96 atoms): 216 s on 8 vCPUs (AMD EPYC 9755).", "RPBE+D4 stresses of the perfect crystal, for its lattice, in the DFT code (6 atoms): 64 s on 16 vCPUs (AMD EPYC).", "RPBE+D4 single point, with a search for lower electronic states, in the DFT code, 2 runs (96 to 170 atoms): 286 to 431 s each on 16 vCPUs (Intel Xeon, Intel Xeon Platinum 8488C).", "RPBE+D4 single point, with a search for lower electronic states, in the DFT code (96 atoms): 213 s on 8 vCPUs (AMD EPYC 9755).", "r²SCAN+rVV10 single point, with a search for lower electronic states, in the DFT code, 10 runs (170 atoms): 28 to 50 s each on one H100.", "rev-vdW-DF2 single point, with a search for lower electronic states, in the DFT code, 3 runs (170 atoms): 24 to 33 s each on one H100.", "RPBE+D4 single point, with a search for lower electronic states, in the DFT code, 3 runs (170 atoms): 20 to 56 s each on one H100.", "r²SCAN+rVV10 relaxation, 4 runs (170 atoms): 27 to 56 s each on one H100."]}